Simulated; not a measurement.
{"formula": "ScRh2PdB", "space_group": "P4/mmm", "property": "relaxed structure and formation energy", "method": {"name": "r²SCAN", "program": "dft", "known_error": "On alloys and other crystals with few anions or none in our tests, it missed measured formation enthalpies by 0.05 eV per atom and volumes by 1.5% on average. Its competing phases and elements may have used any of our builds. Put on one zero, their energies agreed within 0.13 meV per atom in nine of ten, but about one magnetic run in fifty ended in another state."}, "notes": ["A learned potential took the relaxation's first steps, and DFT finished it. No distortion of lower symmetry was looked for, except any that an order of spins or orbitals brings, so the crystal may be unstable against one.", "The hull is built from a list of measured and predicted phases of these elements, in the same method. Most of those were relaxed by a learned potential and then loosely by DFT, which in a few left the potential's cell as it was.", "In our tests the cohesive energies of 22 transition metals missed by 0.4 eV per atom on average, and a compound carries its elements' errors in proportion.", "The states at the Fermi level are averaged over about 0.1 eV.", "Our list of phases has no other structure of this formula, so none was compared."], "values": {"formation_energy_eV_per_atom": -0.784, "energy_above_hull_meV_per_atom": 7, "cohesive_energy_eV_per_atom": 5.82, "band_gap_eV": 0.0, "states_at_fermi_level_per_eV_per_atom": 0.04, "unenhanced_sommerfeld_coefficient_mJ_per_K2_per_mol_of_atoms": 0.09, "density_g_per_cm3": 8.76, "volume_Å3_per_atom": 13.95, "magnetic_order": "none", "dimensions_of_bonding": 3, "is_polar": false, "nearest_neighbours_Å": {"Pd–B": 2.06, "Rh–B": 2.06, "Sc–Pd": 2.91}, "neighbours": {"Sc": "4 Pd at 2.91 Å and 8 Rh at 2.91 Å [cuboctahedron]", "Rh": "2 B at 2.06 Å (180° apart), 4 Rh at 2.91 Å, 4 Sc at 2.91 Å and 4 Pd at 2.91 Å", "Pd": "2 B at 2.06 Å (180° apart), 4 Sc at 2.91 Å and 8 Rh at 2.91 Å", "B": "4 Rh at 2.06 Å and 2 Pd at 2.06 Å [BRh₄Pd₂ octahedron]"}, "lowest_mixture_of_other_formulas": [{"formula": "ScRh3B", "space_group": "Pm-3m", "share_of_atoms": 0.593, "formation_energy_eV_per_atom": -0.801, "structure_is_from": "the Materials Project"}, {"formula": "ScPd3", "space_group": "Pm-3m", "share_of_atoms": 0.267, "formation_energy_eV_per_atom": -0.867, "structure_is_from": "the Materials Project"}, {"formula": "RhB", "space_group": "P6_3/mmc", "share_of_atoms": 0.074, "formation_energy_eV_per_atom": -0.435, "structure_is_from": "the Materials Project"}, {"formula": "Sc2RhB6", "space_group": "Pbam", "share_of_atoms": 0.067, "formation_energy_eV_per_atom": -0.787, "structure_is_from": "the Materials Project"}], "energy_above_that_mixture_meV_per_atom": 7}, "structure": {"cell": {"a": 4.113, "c": 4.124}, "sites": [["Sc", "1a", 0, 0, 0], ["Rh", "2e", 0, 0.5, 0.5], ["Pd", "1c", 0.5, 0.5, 0], ["B", "1d", 0.5, 0.5, 0.5]], "relaxed_in": "r²SCAN", "before_relaxation": {"source": "a calculated one from the Alexandria database", "space_group": "P4/mmm", "cell": {"a": 4.148, "c": 4.157}, "sites": [["Sc", "1a", 0, 0, 0], ["Rh", "2e", 0, 0.5, 0.5], ["Pd", "1c", 0.5, 0.5, 0], ["B", "1d", 0.5, 0.5, 0.5]]}}, "notes_on_the_results": {"notes": ["The formation energy is relative to hcp Sc (ferromagnetic in r²SCAN, unlike the real metal; the moments lower that metal by about 40 meV per Sc atom), fcc Rh, fcc Pd (ferromagnetic in r²SCAN, unlike the real metal; the moments lower that metal by about 10 meV per Pd atom) and α-rhombohedral B.", "No lower state came from starting with parallel spins.", "Its electrons could fill whole bands, but these overlap the next by at least 0.79 eV."]}, "run_times": {"relaxation_and_ground_state": ["The learned potential PET-MAD, first guess at the structure, which DFT may not use (5 atoms): 12 s on 4 vCPUs (AMD EPYC).", "r²SCAN single point, 5 runs (5 atoms): from 5 s (432 k-points, light settings) to 9 s (1,152 k-points) on 4 vCPUs (AMD EPYC), summing to 35 s.", "r²SCAN relaxation (5 atoms, 588 k-points, 4 steps): 10 s on 4 vCPUs (AMD EPYC).", "r²SCAN single point with band energies (5 atoms, 600 k-points, bands at 283 k-points): 12 s on 4 vCPUs (AMD EPYC).", "Together these used 4.6 vCPU-minutes."]}}